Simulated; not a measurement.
{"formula": "MgHfN2", "space_group": "I4_1/amd", "property": "refractive index and optical absorption", "method": {"name": "r²SCAN by independent particles, moved to HSE06's gap, without excitons, local fields, phonons or spin–orbit coupling", "program": "dft", "known_error": "In our tests on 54 crystals with direct gaps over 1.2 eV, it missed the refractive index measured below the gap by 3% on average, while Abbe numbers were about a quarter too high, and absorption near the edge was often only half the measured."}, "notes": ["The onsets share the error of HSE06's gap. In our tests on 150 semiconductors to which it gave 1 to 4 eV, HSE06 missed the measured gap by 0.3 eV on average, and was up to about 1 eV too narrow in ionic ones.", "The remaining notes are on the crystal's structure and ground state.", "The gap in r²SCAN is typically 20 to 30% too narrow, by our tests."], "caution": "Some of these results are doubtful; see the notes after them.", "structure": {"origin_choice": 2, "cell": {"a": 4.418, "c": 9.143}, "sites": [["Mg", "4a", 0, 0.75, 0.125], ["Hf", "4b", 0, 0.25, 0.375], ["N", "8e", 0, 0.25, 0.1353]], "relaxed_in": "r²SCAN", "starting_structure": "a calculated one from the Open Quantum Materials Database"}, "values": {"refractive_index_at_long_wavelengths": 2.62, "electronic_permittivity": 6.89, "refractive_index_at_589_nm": 2.79, "refractive_index_at_589_nm_by_polarisation": {"across c": 2.81, "along c": 2.74}, "birefringence_at_long_wavelengths": 0.034, "birefringence_at_589_nm": 0.063, "abbe_number": null, "onset_of_direct_absorption_at_1_per_μm_eV": 2.97, "onset_above_band_gap_eV": 1.19, "onset_of_direct_absorption_at_10_per_μm_eV": 3.61, "direct_absorption_at_589_nm_per_μm": 0.011, "efficiency_of_an_ideal_solar_cell_0.5_μm_thick_by_direct_absorption_percent": 3.2}, "ground_state": {"method": "r²SCAN", "program": "dft", "energy_above_hull_meV_per_atom": 0, "magnetic_order": "none"}, "notes_on_the_results": {"notes": ["Every transition is moved up by 0.59 eV, which makes the least direct gap 1.78 eV, as in HSE06. That is also its band gap.", "The transition across r²SCAN's least direct gap, at Γ, is forbidden or nearly so: its Kane energy 2|p|²/m is under 0.01 eV. The first transition at that point whose mean Kane energy is 1 eV or more lies 1.18 eV higher.", "Direct absorption that is under 1 per μm, but can still matter in a thick piece, begins at the least direct gap of 1.78 eV.", "Some polarisation reaches 1 per μm at 2.96 eV, and at 3.11 eV all of them do, a spread of 0.15 eV. By axis, it is first reached at 2.96 eV across c and 3.11 eV along c.", "Up to 9 eV, the mean ε₂, smoothed, has peaks of 10 at 4.3 eV and 7.6 at 8.2 eV.", "Light of 589 nm lies above the direct gap, so the index there is the real part of a complex one, which we haven't tested and which can change fast with the wavelength. The mean index rises by 0.1481 from 656 to 486 nm, for an Abbe number of 12.1, which doesn't count, since the crystal absorbs at or near those wavelengths.", "Sunlight (AM1.5G) offers 20.1 mA/cm² above the band gap of 1.78 eV, of which a film 500 nm thick on a mirror, with no reflection at its front, absorbs 2.5. With only the radiative loss of a perfect absorber with that gap, a film's efficiency would be 3.2%.", "Spin–orbit coupling, which is left out, narrows the least direct gap by 0.06 eV, and may move the onsets by as much."]}, "run_times": {"this_property": ["HSE06 single point (8 atoms, 6×6×6 k-mesh): 15 s on 16 vCPUs (AMD EPYC).", "r²SCAN single point with independent-particle optics, 2 runs (8 atoms, 200 k-points): 6 s (1 k-point for the optics, 21 empty bands) and 94 s (32 empty bands) on 4 vCPUs (AMD EPYC).", "Together these used 11 vCPU-minutes."]}}